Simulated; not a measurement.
{"formula": "AgScP2O7", "space_group": "P2_1/c", "property": "electric field gradients and quadrupole couplings", "method": {"name": "r²SCAN", "program": "dft", "known_error": "In our tests on 74 crystals, 83 quadrupole couplings of various elements lay typically 10% from the measured ones, and within 25% four times in five, though small ones can be far off."}, "notes": ["The gradients are for atoms at rest. Vzz is the tensor's principal value of largest size. A coupling is the size of eQVzz/h, for the isotope's tabulated quadrupole moment Q (Stone, IAEA, INDC(NDS)-0833, 2021). A site's number counts its element's sites in the structure's order.", "The remaining notes are on the crystal's structure and ground state.", "r²SCAN puts Cu's and Ag's filled d levels too high, so such a compound's gap is typically 0.8 to 1.5 eV too narrow, and can close."], "structure": {"cell": {"a": 7.446, "b": 8.224, "c": 9.851, "beta": 111.59}, "sites": [["Ag", "4e", 0.2043, 0.0249, 0.1886], ["Sc", "4e", 0.2405, 0.0081, 0.7462], ["P", "4e", 0.1772, 0.7108, 0.9515], ["P", "4e", 0.4231, 0.2462, 0.0409], ["O", "4e", 0.0421, 0.5881, 0.8491], ["O", "4e", 0.1372, 0.6148, 0.3945], ["O", "4e", 0.1918, 0.6994, 0.1085], ["O", "4e", 0.3161, 0.1354, 0.6001], ["O", "4e", 0.3164, 0.2113, 0.8805], ["O", "4e", 0.3815, 0.6592, 0.9428], ["O", "4e", 0.482, 0.0923, 0.1344]], "relaxed_in": "r²SCAN", "starting_structure": "a guess, made by putting other elements into another crystal's structure, and relaxing or resizing it with learned potentials"}, "values": {"sites": {"Ag": {"Vzz_1e21_V_per_m2": -7.46, "asymmetry": 0.18}, "Sc": {"Vzz_1e21_V_per_m2": 0.7, "asymmetry": 0.77, "Vzz_axis": "at 72° to its shortest bond (to O)", "isotope": "45Sc", "quadrupole_coupling_size_MHz": 3.71, "highest_NQR_line_MHz": 0.743}, "P1": {"Vzz_1e21_V_per_m2": 5.75, "asymmetry": 0.21}, "P2": {"Vzz_1e21_V_per_m2": 5.57, "asymmetry": 0.25}, "O1": {"Vzz_1e21_V_per_m2": 8.92, "asymmetry": 0.33, "isotope": "17O", "quadrupole_coupling_size_MHz": 5.52, "highest_NQR_line_MHz": 1.62}, "O2": {"Vzz_1e21_V_per_m2": 8.14, "asymmetry": 0.43, "isotope": "17O", "quadrupole_coupling_size_MHz": 5.04, "highest_NQR_line_MHz": 1.46}, "O3": {"Vzz_1e21_V_per_m2": 8.56, "asymmetry": 0.23, "isotope": "17O", "quadrupole_coupling_size_MHz": 5.3, "highest_NQR_line_MHz": 1.57}, "O4": {"Vzz_1e21_V_per_m2": 8.93, "asymmetry": 0.21, "isotope": "17O", "quadrupole_coupling_size_MHz": 5.53, "highest_NQR_line_MHz": 1.65}, "O5": {"Vzz_1e21_V_per_m2": 8.54, "asymmetry": 0.19, "isotope": "17O", "quadrupole_coupling_size_MHz": 5.29, "highest_NQR_line_MHz": 1.57}, "O6": {"Vzz_1e21_V_per_m2": 13.2, "asymmetry": 0.42, "isotope": "17O", "quadrupole_coupling_size_MHz": 8.16, "highest_NQR_line_MHz": 2.37}, "O7": {"Vzz_1e21_V_per_m2": 8.31, "asymmetry": 0.78, "isotope": "17O", "quadrupole_coupling_size_MHz": 5.14, "highest_NQR_line_MHz": 1.41}}}, "ground_state": {"method": "r²SCAN", "program": "dft", "energy_above_hull_meV_per_atom": 0, "magnetic_order": "none"}, "run_times": {"this_property": ["r²SCAN single point with electric field gradients (44 atoms, 72 k-points): 17 s on 16 vCPUs (AMD EPYC)."]}}